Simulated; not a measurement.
{"film": "amorphous InGaZnO₄ of low density (5.53 g/cm³)", "defect": "one added H", "series": "Added H atoms in amorphous InGaZnO₄ of low density (5.53 g/cm³), from site to site", "method": "Plane-wave PAW DFT in our DFT code, at the one k-point (¼, ¼, ¼) and at the film's own fixed lattice. r²SCAN found the structures, with the middle of a smooth cutoff at 330 eV in the searches and then at 540 eV. HSE06, DD-PBE0 and HISS are single points at those structures, at 510 eV. DD-PBE0 has 1/ε∞ = 0.292 of exact exchange, by the film's calculated ε∞, and HISS is a double range-separated hybrid. An even number of electrons was relaxed without spin, and then tested for a lower magnetic state in r²SCAN, but in the hybrids only at saddles with a narrow gap. \"HSE06, relaxed\" is no single point, but has each structure converged again in HSE06. At each charge DFT relaxed starting structures about the site, and for a full shell that stayed there a learned potential proposed more. The lowest form at the site was taken, which needn't be the lowest in the cell. Where hops were searched, it then settled, step by step, into any lower minimum that it reaches with its electrons kept, either over less than 0.2 eV or, if that minimum is no hop away, by a way no higher than its lowest hop. Values are for the settled form unless they say otherwise. H was searched throughout one sphere, of radius 3.5 Å about an O, so its forms lie at different places. At +1 it's a hydroxyl. At −1 it was searched as H⁻ on metal, and separately as a hydroxyl beside two electrons that metals trap within 4.2 Å of the H, and a level takes the lower of those in each method unless it says otherwise. That second search mostly began by drawing two metals together as the O between them made way. It had no learned potential, hops or settling, so how fast its form arises is unknown, and charge 0 wasn't started from it. A formation energy has the Fermi level at the conduction edge, counts O from ½O₂ and H from ½H₂ at rest, and has Kumagai and Oba's correction for a charge's images. A level (q/q′) is the Fermi level at which those charges tie. Levels are counted from the same method's conduction edge in the perfect cell, with its atoms at rest, so a negative one is in the gap and a positive one in the band. That edge is at Γ, from a 2×2×2 mesh. Electrons that spread over more than a quarter of the atoms are the band's, and give no value. Atoms' shares and charges, lengths and harmonic wavenumbers are r²SCAN's. A free energy adds the ideal gas and three modes for each atom that comes or goes, and no other change in the film's vibrations or edges. To see whether the glass itself had relaxed, each full shell's form was undone, with any missing O put back in the best of up to 25 holes. A form one hop away wasn't, and may include such a gain. It's the end of one of the lowest few hops, and others may end lower. In, Ga and Zn count as bonded to O within 2.65, 2.35 and 2.5 Å, and to H within 2.45, 2.2 and 2.25. A bond to O is broken or made if it passes that by 0.15 Å on both sides. Coordinates are in Å from the O, the vacant site, the H or the middle of two H.", "film's_making": "The film is modelled by 8 cubic, periodic and stoichiometric cells of 168 atoms, with no surface and no hydrogen of their own. A learned potential cooled each from a melt, at 10 K/ps from 1,900 to 700 K, in a swollen box that it then released, which left it less dense, with wider voids. r²SCAN relaxed the cells to zero pressure, though a cube keeps a shear stress of about 1 GPa, and aged them: it put a vacancy (neutral, and +2) or a proton at each O, or a hydride beside each metal atom, relaxed, undid that and relaxed again, and kept any form that was over 0.04 eV lower with no O–O or metal–metal bond. A wider search can still find lower ones. A sputtered or ALD film isn't made so, and its structure may differ.", "known_errors": "At 34 sites r²SCAN's search was repeated with twice the effort and another seed. Of their 60 forms, 49 kept their energy within 0.05 eV. Seven came out lower, by up to 0.4 eV (about 30% of r²SCAN's gap), and four higher, by up to 0.75. Forms in five compositions were relaxed again in cells eight times as large, in r²SCAN at the lower cutoff and with no new search. Some bare vacancies then gave their electrons to the band, and fell by 0.4 to 1.5 eV (30% of r²SCAN's gap or more), so the small cell can hold forms that a film wouldn't. They were all three neutral ones whose filled level lay within 0.3 eV of the conduction edge, three of 13 from there to 0.7, and seven of nine at +1 within 0.6, but none of 13 deeper forms. With electrons kept at the defect, 39 levels moved by 0.05 eV (root mean square; 4% of that gap), and 81 formation energies by 0.06, but 20 others, in which more than five atoms move over 0.5 Å, by 0.18 (15%). At the same structures, 16 r²SCAN levels differed in VASP by 0.04 eV, and 40 formation energies by 0.07 (root mean squares; 3 and 5% of the gap). From each method's conduction edge, 29 levels lay on average 0.57 eV higher in r²SCAN than in the RPA with G₀W₀'s edge, and 0.40 higher in HSE06 (19 and 14% of G₀W₀'s gap). DD-PBE0's and HISS's differed from the RPA's by 2 and 5% of it (root mean squares), though their gaps are 17% wider. Those tests were made before the hydroxyl was searched at −1. With about twice the starts its energy stayed within 0.05 eV at 17 of 24 sites, fell at six, by up to 0.3 eV (about 25% of r²SCAN's gap), and rose at one, by 0.4. A site then also starts from the whole cell's other minima, which lowered about one in eight, by a median of 0.3 eV and up to 1.2. Others may be missed by as much. In cells eight times as large, 20 forms with two electrons trapped beside one H were relaxed again too. Five of the nine whose filled level lay over r²SCAN's conduction edge or within 0.3 eV of it gave them to the band, but none of 11 deeper ones. With their electrons kept, their levels moved by 0.05 eV (root mean square; 3% of r²SCAN's gap). With the hydroxyl, 13 r²SCAN levels differed in VASP by 0.02 eV (2% of the gap), and 11 lay on average 0.57 eV over the RPA's, HSE06's 0.36 over, DD-PBE0's 0.04 under and HISS's 0.06 over (19, 12, 1 and 2% of G₀W₀'s gap). The correction for images puts its whole charge at the H, which by a model of two point charges lowers its level by about 0.02 eV.", "lab_check": "We found no measured thermodynamic level or formation energy of this defect in an amorphous film, so those and their trends with composition are unchecked. r²SCAN and HSE06 make H a shallow donor in crystalline ZnO, In₂O₃ and β-Ga₂O₃, as H or muonium is observed to be, while DD-PBE0 and HISS put its (+1/−1) level 0.3 eV under β-Ga₂O₃'s conduction edge. In dense amorphous InGaZnO₄ each method makes the lowest H⁺ stabler than the lowest H⁻ up to the conduction edge, in all eight cells, and in HSE06 no neutral atom was stable at any of 58 sites, as measured carriers and muons imply. A hydroxyl beside two trapped electrons, which was searched after that check, is stabler than the cell's lowest H⁺ at the edge in one of them in DD-PBE0 and HISS, and in none in r²SCAN or HSE06. With no bar set, H⁻'s filled level there (at the 50 or so sites where it stood out from the valence band) was on average 27% shallower in HSE06 than a measured state that grows with H but may be OH's, and 3 to 6% deeper in HISS and DD-PBE0. Five of hydrogen's harmonic wavenumbers in crystalline ZnO and In₂O₃ were 5.3% from measured ones in r²SCAN (root mean square, with the stretches' anharmonicity taken out), which just misses our bar of 5%. HSE06's gap of amorphous InGaZnO₄ is 21% under measured ones, and DD-PBE0's and HISS's are 8 to 9% over.", "cell": {"atoms": "In24 Ga24 Zn24 O96", "side_Å": 13.14, "film's_density_g/cm³": 5.53}, "site": "cell 7, site 152, an O that was chosen at random, apart from its cell's others", "cell's_gap_eV": {"r²SCAN": 1.52, "HSE06": 2.67, "DD-PBE0": 3.78, "HISS": 3.57, "HSE06, relaxed": 2.71}, "calculated_static_permittivity_in_the_correction": 11.0, "charges": [{"charge": "+1", "starting_structures": "52, of which 17 went to another place or bonding", "hydrogen_is": "a hydroxyl", "hydrogen": [{"nearest_O_Å": 0.972, "next_O_Å": 2.37, "between_those_O_Å": 3.3, "nearest_O's_metals": "In at 2.13 Å (6 O), In at 2.13 Å (5 O)", "Bader_charge_e": 0.6}], "from_the_chosen_site_Å": 3.32, "film's_change": {"furthest_move": "O by 0.76 Å", "move_over_0.5_Å": "2 O and 1 Zn", "bonds_broken": "1 Ga–O and 1 Zn–O", "bonds_made": "1 In–O and 1 Zn–O"}, "atoms_within_3.5_Å_xyz": "H 0.00 0.00 0.00; O 0.87 -0.38 -0.23; O -1.68 1.20 1.16; In 2.19 1.22 -0.70; In 1.65 -1.67 1.28; O 0.18 -0.78 2.60; Zn -1.67 -0.50 2.22; Zn -0.59 2.70 1.06; O 0.25 -1.02 -2.81; O 1.10 2.85 0.07; In 0.29 -2.65 -1.60; O -1.76 -2.72 -1.03; O 0.60 -3.33 0.46; O 2.61 1.24 1.86", "H's_wavenumbers_cm⁻¹": [3642, 953, 600], "formation_energy_eV": {"r²SCAN": -0.69, "HSE06": -0.51, "DD-PBE0": -0.07, "HISS": -0.26, "HSE06, relaxed": -0.46}, "of_which_the_images'_correction_in_r²SCAN_eV": 0.09, "a_lower_form_one_hop_away": {"hop": "the proton moves to another O", "barrier_in_r²SCAN_eV": 0.8, "formation_energy_eV": {"r²SCAN": -1.16, "HSE06": -1.01, "DD-PBE0": -0.59, "HISS": -0.84, "HSE06, relaxed": -0.97}}}, {"charge": "0", "searched_without": "any start from the hydroxyl beside trapped electrons, which with one electron may be a form too, and the lowest", "starting_structures": "2, of which 1 gave electrons to the conduction band", "hydrogen_is": "H on metal", "hydrogen": [{"nearest_O_Å": 2.243, "its_metals": "Zn at 1.67 Å (4 O), Zn at 1.72 Å (4 O)", "Bader_charge_e": -0.21}], "from_the_chosen_site_Å": 2.51, "film's_change": {"furthest_move": "O by 1.18 Å", "move_over_0.5_Å": "1 O and 1 Ga", "bonds_broken": "1 Zn–O", "bonds_made": "1 Ga–O"}, "formation_energy_eV": {"r²SCAN": 1.81, "HSE06": 2.37, "DD-PBE0": 2.47, "HISS": 2.62}}, {"charge": "−1", "searched_as": "H⁻ on metal", "starting_structures": "45, of which 6 went to another place or bonding and 8 gave electrons to the conduction band", "hydrogen_is": "H on metal", "hydrogen": [{"nearest_O_Å": 2.475, "its_metals": "Zn at 1.62 Å (3 O), Zn at 1.70 Å (4 O)", "Bader_charge_e": -0.4}], "from_the_chosen_site_Å": 2.24, "film's_change": {"furthest_move": "O by 1.12 Å", "move_over_0.5_Å": "1 O, 1 Zn and 1 Ga", "bonds_broken": "2 Zn–O", "bonds_made": "1 Ga–O"}, "atoms_within_3.5_Å_xyz": "H 0.00 0.00 0.00; Zn 0.54 0.08 1.53; Zn -1.43 -0.88 -0.29; O 0.14 -2.39 -0.63; O 0.26 1.99 1.76; O -2.42 0.38 -1.44; O -2.37 1.32 1.38; O 0.24 -1.74 2.51; In 2.15 -1.98 -1.26; O -2.81 -1.36 1.08; O 2.21 -0.01 2.49; In -2.49 2.21 -0.56; Zn 0.71 -3.15 1.10; O 0.21 1.61 -3.08", "H's_wavenumbers_cm⁻¹": [1611, 1003, 660], "highest_filled_Kohn–Sham_level_with_over_8%_on_H,_where_near_or_over_the_valence_edge_eV": {"r²SCAN": -1.08, "HSE06": -2.12, "DD-PBE0": -3.21, "HISS": -2.94, "HSE06, relaxed": -2.17}, "formation_energy_eV": {"r²SCAN": 0.94, "HSE06": 0.92, "DD-PBE0": 0.49, "HISS": 0.66, "HSE06, relaxed": 0.88}, "of_which_the_images'_correction_in_r²SCAN_eV": 0.1, "to_add_for_a_free_energy_eV": {"for its H, against 0.05 bar of H₂": {"100 °C": 0.32}}}, {"charge": "−1", "searched_as": "a hydroxyl beside two trapped electrons", "starting_structures": "94, of which 31 gave electrons to the conduction band, 12 went to another place or bonding and 7 trapped their charge elsewhere in the film", "hydrogen_is": "a hydroxyl", "hydrogen": [{"nearest_O_Å": 0.973, "next_O_Å": 2.01, "between_those_O_Å": 2.95, "nearest_O's_metals": "Zn at 1.93 Å (4 O), Zn at 1.98 Å (5 O)", "Bader_charge_e": 0.59}], "trapped_electrons": {"of_the_highest_filled_level": "Ga with 3 O has 21% (and gains 0.67 e), Zn with 3 O has 21% (and gains 0.44 e)", "closest_of_those_metals": "Ga–Zn at 2.42 Å, against 3.09 in the perfect film"}, "from_the_chosen_site_Å": 2.64, "film's_change": {"furthest_move": "O by 1.76 Å", "move_over_0.5_Å": "5 O and 1 Ga", "bonds_broken": "1 In–O, 2 Ga–O and 2 Zn–O", "bonds_made": "1 Ga–O and 1 Zn–O"}, "atoms_within_3.5_Å_xyz": "H 0.00 0.00 0.00; O -0.89 0.10 0.39; O 1.96 -0.39 -0.21; Zn -0.68 -0.27 2.27; Zn -2.31 -1.09 -0.28; O -0.79 -2.59 -0.56; In 1.27 -2.26 -1.15; O 1.20 -0.34 2.73; Zn 0.12 2.87 1.50; O 1.20 -1.08 -2.86; In 2.96 1.41 -0.46; O -0.69 1.31 -2.97; In 2.72 -1.27 1.51; O 1.79 2.95 0.38", "H's_wavenumbers_cm⁻¹": [3576, 945, 758], "trapped_electrons'_Kohn–Sham_level_eV": {"r²SCAN": -0.55, "HSE06": -1.17, "DD-PBE0": -2.13, "HISS": -1.68, "HSE06, relaxed": -1.2}, "formation_energy_eV": {"r²SCAN": 0.61, "HSE06": 0.56, "DD-PBE0": 0.17, "HISS": 0.41, "HSE06, relaxed": 0.51}, "of_which_the_images'_correction_in_r²SCAN_eV": 0.09, "relaxed_at_+1,_in_r²SCAN_at_the_lower_cutoff": {"over_the_form_given_at_+1_eV": 0.21, "film's_furthest_atom_from_its_first_place_Å": 0.56}}], "level_(+1/−1)_from_the_conduction_edge_eV": {"r²SCAN": 0.65, "HSE06": 0.53, "DD-PBE0": 0.12, "HISS": 0.33, "HSE06, relaxed": 0.48}, "that_level_with_each_form_at_−1_eV": {"searched as H⁻ on metal": {"r²SCAN": 0.82, "HSE06": 0.71, "DD-PBE0": 0.28, "HISS": 0.46, "HSE06, relaxed": 0.67}, "searched as a hydroxyl beside two trapped electrons": {"r²SCAN": 0.65, "HSE06": 0.53, "DD-PBE0": 0.12, "HISS": 0.33, "HSE06, relaxed": 0.48}}, "that_level_with_the_lower_forms_one_hop_away_eV": {"r²SCAN": 0.88, "HSE06": 0.79, "DD-PBE0": 0.38, "HISS": 0.62, "HSE06, relaxed": 0.74}, "stable_charge_at_the_conduction_edge,_before_any_hop": {"r²SCAN": "+1", "HSE06": "+1", "DD-PBE0": "+1", "HISS": "+1", "HSE06, relaxed": "+1"}, "those_methods_agree_on_it": true, "notes": ["At charge 0, in relaxed HSE06, the electrons lie in the conduction band, so there is no value.", "At charge 0, the program warns of unconfirmed_state in HSE06, DD-PBE0 and HISS.", "At charge 0, the program warns of gap_may_close in relaxed HSE06.", "At charge 0, relaxing in HSE06 led to another structure, with a move of 1.7 Å, so that has no value."], "note_on_the_runs": "A run of rough relaxations has up to four, with the time of all and the steps of the longest.", "run_times": ["rough r²SCAN relaxations of a search, in our DFT code, 31 runs (168 to 169 atoms): 57 to 584 s each on 8 vCPUs (AMD EPYC).", "relaxations with a learned potential, and not DFT, 2 runs (169 atoms): 4 to 6 s each on one shared H100.", "r²SCAN relaxation and single point, in our DFT code, 7 runs (168 to 169 atoms): 217 to 527 s each on 8 vCPUs (AMD EPYC, Intel Xeon).", "single points in HSE06, DD-PBE0, HISS, with the search for lower states, in our DFT code, 4 runs (168 to 169 atoms): 39 to 209 s each on one H200.", "HSE06 relaxation and single point, in our DFT code, 4 runs (168 to 169 atoms): 24 to 70 s each on one H200.", "r²SCAN force constants by finite differences, in our DFT code, 3 runs (169 atoms): 275 to 479 s each on 8 vCPUs (AMD EPYC).", "the molecule H₂ in each method, in our DFT code (2 atoms): 53 s on one H200.", "rough r²SCAN relaxations of a search, in our DFT code, 26 runs (168 to 169 atoms): 263 to 1,451 s each on 4 vCPUs (AMD EPYC, Intel Xeon).", "single points in HSE06, DD-PBE0, HISS, with the search for lower states, in our DFT code (169 atoms): 44 s on one H100.", "HSE06 relaxation and single point, in our DFT code (169 atoms): 26 s on one H100.", "single points in r²SCAN, HSE06, DD-PBE0, HISS, with the search for lower states, in our DFT code (168 atoms): 142 s on one H200.", "single points in HSE06, with the search for lower states, in our DFT code (168 atoms): 36 s on one H200."]}